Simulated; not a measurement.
{"formula": "LaLuO3", "space_group": "Pnma", "property": "point defect", "of": {"defect": "F on O's site", "site": ["O", "4c", 0.4498, 0.25, 0.62]}, "method": {"name": "HSE06 supercell at one k-point, with the atoms held where r²SCAN left them after a search in PBEsol, and corrected for its size", "program": "VASP 6.6.1, with our DFT code for the band gap and the permittivities, and pydefect 0.10.1 for the correction", "known_error": "Twenty donors' levels were 0.13 eV from measured ones on average, but the eight deeper than 0.1 eV were 0.3 off and the worst 1.2."}, "notes": ["VASP then ran HSE06 on six of the defect's structures and on the perfect cell, with the atoms held. Those are the states that were stable in r²SCAN or might become so, and the hybrid hasn't tested any other charge. The valence-band top is the perfect cell's highest level, moved by r²SCAN's step from its k-point to the true top, and the gap of 6.4 eV is HSE06's by our DFT code.", "The study in r²SCAN has these doubts. A charge more negative than −1 would be unusual for this defect, and isn't counted. Its last electrons may be trapped on the host's atoms beside it. Whether a charge more negative than −1 is stable isn't known, since that turns on an energy that this method can't give. The hybrid ran only on its structures, so a level beside a charge of −2 isn't settled here either.", "Only the nearest neighbours are listed, so longer bonds may be left out.", "The remaining notes are on the crystal's structure and ground state.", "The gap in r²SCAN is typically 20 to 30% too narrow, by our tests."], "caution": "Some of these results are doubtful; see the notes after them.", "values": {"host_band_gap_eV": 6.36, "stable_charges": [1, -1], "further_charges_may_be_stable": true, "transition_levels": [{"charges": "+1/-1", "above_valence_band_eV": 5.37, "below_conduction_band_eV": 0.99}]}, "structure": {"cell": {"a": 6.009, "b": 8.373, "c": 5.818}, "sites": [["La", "4c", 0.0491, 0.25, 0.4856], ["Lu", "4a", 0, 0, 0], ["O", "4c", 0.4498, 0.25, 0.62], ["O", "8d", 0.1963, 0.5637, 0.6947]], "relaxed_in": "r²SCAN", "starting_structure": "a calculated one from the Materials Project"}, "ground_state": {"method": "r²SCAN", "program": "our DFT code", "energy_above_hull_meV_per_atom": 0, "magnetic_order": "none"}, "notes_on_the_results": {"notes": ["Charges from +1 to −3 were calculated, in a supercell of 80 atoms whose images lie 11.6 Å apart. There, at one mean-value k-point, away from Γ, VASP relaxed 21 defect structures with PBEsol, and then, with r²SCAN, the best at each charge that the defect held. A relaxation stops, often at its first step in the second functional, once it is predicted to gain under 4 meV more in the first or 8 meV in the second, and that gain is counted. One that runs out of steps may have up to 50 meV left. The size correction (after Kumagai and Oba) uses a static permittivity of 27 to 39 by axis. Of two sites it is on the one that is lowest at a charge of +1, by 0.05 eV in PBEsol. Its other charges were started only there, and on another site its levels may differ.", "As the Fermi level rises through the gap, the defect's charge seems to go from +1 to −1, then −2, then −3. (+1/−1) lies 5.37 eV above the valence-band top and 0.99 eV below the conduction-band bottom. It takes more than one electron at once (negative U), and there the charge 0 lies 0.35 eV higher. (−1/−2) isn't settled, and came out 5.61 eV above the valence-band top and 0.75 eV below the conduction-band bottom. (−2/−3) isn't settled, and came out 5.80 eV above the valence-band top and 0.57 eV below the conduction-band bottom.", "Counting from the valence-band top, the study from r²SCAN's energies, in the same gap, has (+1/−1) at 5.30 eV; (−1/−2) at 5.44 eV; (−2/−3) at 5.64 eV. Not all of that study's levels are settled.", "At a charge of +1, it has 2 Lu at 2.34 Å and 2 La at 2.51 to 2.65 Å, where O had 2 Lu at 2.23 Å and 2 La at 2.37 to 2.53 Å. At a charge of −1, it has 2 Lu at 2.32 to 2.38 Å, 2 La at 2.38 to 2.46 Å and 3 O at 2.40 to 2.66 Å, where O had 2 Lu at 2.23 Å and 2 La at 2.37 to 2.53 Å (of which 1 Lu is now 3.59 Å away), and lies 1.5 Å off the site. At a charge of −2, with one unpaired electron and 61% of the atoms' spin on two La and one Lu, it has 2 Lu at 2.30 to 2.42 Å, 2 La at 2.38 to 2.46 Å and 3 O at 2.42 to 2.66 Å, where O had 2 Lu at 2.23 Å and 2 La at 2.37 to 2.53 Å (of which 1 Lu is now 3.46 Å away), and lies 1.5 Å off the site. At a charge of −3, it has 2 Lu at 2.30 to 2.47 Å, 2 La at 2.36 to 2.45 Å and 3 O at 2.44 to 2.67 Å, where O had 2 Lu at 2.23 Å and 2 La at 2.37 to 2.53 Å (of which 1 Lu is now 3.29 Å away), and lies 1.5 Å off the site.", "Much of the conduction-band bottom lies on La, whose 4f levels r²SCAN misplaces, so the defect's levels are less sure than usual.", "HSE06 often makes so wide a gap too narrow, by a few tenths of an eV or, in the widest, by over 2 eV, so levels may lie further from one edge or both than is given, and one just inside the true gap may be missed."]}, "run_times": {"this_property": ["Our DFT code, r²SCAN single point (20 atoms, 36 k-points): 9 s on 4 vCPUs (Intel Xeon 6975P-C).", "Our DFT code, HSE06 single point with band energies (20 atoms, 24 k-points, bands at 1 k-point): 79 s on 16 vCPUs (AMD EPYC).", "Our DFT code, r²SCAN single point with band energies (20 atoms, 64 k-points, bands at 4 k-points): 56 s on 4 vCPUs (Intel Xeon).", "Our DFT code, r²SCAN DFPT Γ-point phonons, permittivity and Born charges with their ground state (20 atoms, 36 k-points, further k-points of its own for the field's response): 2.8 min on 4 vCPUs (Intel Xeon 6975P-C).", "pydefect, finite-size charge corrections, 34 runs: 2 to 6 s each on 4 vCPUs, summing to 97 s.", "Its runs, timed or not, include those on the perfect crystal, and the semilocal search for the defect's structures."]}}